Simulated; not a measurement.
{"material": "amorphous SiO₂/largely crystalline HfO₂ with an oxide layer of 75% Zr and 25% Ga", "family": "dipole layers between amorphous silica and largely crystalline hafnia", "design": {"dopant": "Ga", "codopant": "Zr", "share": 75}, "added_cations_1e14_per_cm2": {"Ga": 1.81, "Zr": 5.44}, "method": "Learned potentials made this structure. NEP89 quenched the two films, and PET-MAD relaxed them, and then, with every mass set to 25 u, melted the middle of the stack at 5000 K, held it at 3200 K for 4.5 ps, cooled it to 1400 K in 9 ps and then to 100 K, and relaxed it. r²SCAN at 500 eV (PAW, Γ point, dipole correction) then relaxed it for up to 12 steps, towards 0.12 eV/Å. Atoms tagged 0 stayed where the potentials put them, and those tagged 2 moved as one body. The undoped stacks' and crystalline oxides' values were calculated beforehand in the DFT code, with the same PAW files. A threshold shift is the vacuum step of a blank, which is the same stack with a layer of HfO₂, less this stack's.", "check_against_measurements": "This method missed its check: for six elements, differences between mean shifts were 0.32 V off, where 0.25 was allowed and predicting no change gives 0.44. That supports a large change's direction, and not its size. The other quantities are unchecked. No measured shift was compared for Ga. No measured shift was compared for Zr.", "limits": "There is no silicon channel, gate metal or fixed charge, and the layer was put at the interface by hand. The potentials have no explicit long-range electrostatics. PET-MAD's energies favour large dipoles more than r²SCAN's do, so it probably exaggerates differences between layers. The slab's free faces can set its gap. The melt's height is fixed by an assumed volume for each oxide, which the added thickness mostly repeats.", "note": "This is one small glass. Its step scatters from glass to glass by 0.6 to 1.2 V, depending on the layer, so only the mean of many is a prediction. A state's shares are as the DFT code divides it among the atoms, and another division would give other shares.", "zero_of_the_shifts": "The blank only adds HfO₂ to HfO₂, which should shift nothing, yet its vacuum step lies 0.26 ± 0.05 V from that of the stack with no layer, for an unknown cause. So the zero of these shifts is unsure by about that much, and those from the blank were mostly more negative than the measured ones. This layer's mean shift is negative from the blank and positive from the stack with no layer, so the calculation doesn't show which way it moves a threshold.", "threshold_shift_of_all_cells_V": {"mean": -0.152, "standard_error": 0.068, "cells": 128, "mean_from_the_stack_with_no_layer": 0.113}, "r2SCAN": {"vacuum_step_hafnia_less_silica_eV": -1.359, "slab_gap_eV": 4.254, "highest_filled_state_shares": {"O": 0.95, "Si": 0.0, "Hf": 0.05, "Ga": 0.0, "Zr": 0.0}, "lowest_empty_state_shares": {"O": 0.38, "Si": 0.0, "Hf": 0.55, "Ga": 0.0, "Zr": 0.07}, "threshold_shift_V": 0.02, "largest_force_left_eV_per_angstrom": 0.231, "dopants": {"Ga": {"effective_coordination_number": 3.92, "oxygen_bond_angstrom": 1.84, "share_of_its_oxygens_on_Si": 0.38, "share_of_its_oxygens_on_Hf": 0.38}, "Zr": {"effective_coordination_number": 5.57, "oxygen_bond_angstrom": 2.105, "share_of_its_oxygens_on_Si": 0.46, "share_of_its_oxygens_on_Hf": 0.38}}, "Si_O_Si_bridges": 39, "oxygens_on_one_Si": 19, "O_O_bonds": 0}, "structure_from_the_learned_potentials": {"cell_angstrom": [10.5, 10.5, 29.0], "elements": "O Si O O O O Si O O O Si O O O Si O O Si O Si O Si O O O Si O Si Si O Si Si O O O O Si O O O O O Si O O O O O Si Si Si Si O O O O O O O O Si O O Si Si Si O O Si O Si O Hf O O O Hf Hf Hf O O O Hf Hf O O O Hf Hf O O Hf O O O O Hf O O Hf Hf Hf O O O O O O Hf O Hf O O O O O Hf O Hf Hf O Hf O Hf O O O O O O Hf O Hf O O O O O Hf Hf O O O O O Ga O O O O Zr Zr O Ga O Zr O Zr Zr O O O Zr O O O O", "tags": "10101111011001011011101010001011110111000010000100101010010000010110110022222221112212211212111112211222112221112121212121212121221122121211121111111111111111111111111", "positions_angstrom": [[9.849, 10.079, 15.209], [9.276, 6.598, 8.741], [2.324, 10.143, 11.179], [2.996, 5.014, 5.024], [8.131, 3.59, 10.293], [8.529, 10.248, 13.002], [3.014, 6.78, 13.032], [10.393, 9.801, 11.152], [1.563, 6.036, 6.755], [9.031, 6.098, 10.23], [0.988, 0.469, 11.508], [9.256, 2.443, 7.308], [2.486, 1.594, 8.748], [6.999, 2.804, 19.675], [8.118, 1.306, 7.197], [8.639, 0.932, 10.696], [6.462, 8.208, 13.052], [5.619, 5.34, 8.295], [4.526, 3.645, 11.93], [3.744, 10.304, 10.428], [0.784, 0.936, 13.042], [3.418, 9.474, 7.278], [2.062, 0.59, 17.784], [8.483, 7.932, 8.222], [7.079, 5.975, 11.643], [4.455, 5.193, 5.727], [5.246, 6.572, 5.364], [1.819, 4.564, 6.091], [4.948, 2.084, 11.726], [4.248, 5.209, 7.385], [3.052, 10.25, 16.744], [1.673, 2.763, 9.564], [0.902, 1.885, 10.675], [9.257, 4.756, 12.502], [0.328, 7.123, 8.687], [8.831, 7.393, 13.059], [8.818, 9.992, 11.4], [2.662, 3.943, 10.124], [0.644, 3.569, 8.596], [4.739, 2.2, 7.441], [10.146, 8.079, 6.313], [4.772, 8.794, 6.702], [1.724, 4.006, 15.6], [6.522, 4.073, 7.776], [7.016, 1.912, 6.163], [3.622, 9.763, 8.881], [6.17, 6.789, 7.823], [6.409, 1.984, 11.12], [5.922, 2.996, 6.685], [5.887, 7.631, 6.449], [7.623, 2.014, 10.094], [8.675, 8.676, 6.797], [2.042, 8.906, 16.484], [8.685, 10.321, 6.846], [4.329, 10.219, 17.855], [0.257, 4.085, 5.988], [2.465, 3.141, 6.612], [1.682, 8.861, 19.671], [2.119, 8.528, 7.131], [7.323, 1.287, 8.612], [10.026, 3.853, 7.442], [3.101, 0.407, 6.545], [5.366, 3.873, 5.425], [7.549, 7.496, 12.038], [0.922, 7.451, 7.194], [8.366, 4.964, 11.191], [3.409, 6.036, 11.64], [9.201, 5.213, 7.842], [3.894, 4.706, 10.849], [5.088, 5.15, 9.809], [3.167, 1.871, 7.293], [7.318, 8.254, 5.959], [9.707, 2.204, 22.446], [8.352, 9.207, 23.907], [3.101, 5.703, 23.917], [8.351, 5.703, 23.908], [9.72, 5.702, 22.44], [7.05, 3.951, 23.546], [9.719, 9.204, 22.438], [9.474, 5.75, 20.312], [3.747, 7.066, 18.079], [9.51, 9.138, 20.338], [1.805, 7.453, 23.547], [7.056, 7.454, 23.538], [1.729, 6.114, 19.97], [8.293, 0.467, 21.957], [5.902, 2.205, 23.975], [0.441, 2.064, 18.196], [0.097, 7.395, 19.876], [3.043, 3.946, 21.966], [9.921, 0.15, 18.144], [1.797, 0.455, 23.554], [3.203, 3.469, 15.11], [4.847, 5.569, 16.488], [9.975, 7.426, 18.02], [1.462, 6.613, 13.435], [6.054, 9.157, 16.995], [0.649, 2.204, 23.976], [5.572, 3.951, 22.162], [5.736, 1.771, 18.719], [2.293, 4.083, 19.862], [4.467, 5.704, 22.444], [0.324, 3.951, 22.164], [5.912, 5.709, 23.966], [5.945, 2.269, 16.751], [0.403, 3.96, 19.034], [3.056, 7.456, 21.962], [5.571, 0.458, 22.162], [4.455, 2.205, 22.453], [1.785, 2.043, 19.842], [2.902, 0.29, 19.77], [4.55, 5.954, 20.313], [5.913, 9.202, 23.968], [8.96, 2.79, 17.744], [5.582, 7.455, 22.15], [8.754, 2.177, 14.741], [7.05, 0.456, 23.545], [9.527, 2.044, 20.224], [4.467, 9.205, 22.446], [10.401, 9.083, 16.788], [3.093, 2.206, 23.935], [3.258, 7.561, 19.916], [8.294, 3.944, 21.958], [8.75, 3.928, 19.545], [0.66, 5.707, 23.971], [3.635, 0.564, 15.471], [3.101, 9.206, 23.918], [4.354, 1.668, 20.13], [0.323, 0.458, 22.163], [3.042, 0.467, 21.967], [5.307, 5.581, 18.436], [6.877, 0.09, 18.68], [1.798, 3.951, 23.553], [8.344, 2.205, 23.926], [9.768, 7.472, 15.469], [0.334, 7.454, 22.153], [3.88, 4.033, 18.678], [8.307, 7.456, 21.953], [8.612, 0.302, 19.722], [3.278, 6.933, 16.148], [4.225, 9.271, 20.364], [0.659, 9.201, 23.969], [6.217, 3.888, 14.722], [3.399, 8.346, 13.198], [1.886, 5.499, 16.254], [9.75, 0.926, 13.944], [4.879, 9.689, 11.417], [8.833, 5.054, 15.744], [4.001, 6.146, 14.226], [1.176, 2.866, 16.6], [10.162, 5.812, 14.009], [4.948, 9.528, 13.463], [7.937, 8.687, 10.965], [5.733, 5.664, 14.849], [7.024, 6.944, 15.279], [8.22, 6.66, 16.972], [6.489, 9.931, 15.072], [7.935, 3.286, 16.018], [8.156, 8.755, 14.567], [4.012, 1.421, 10.616], [8.145, 8.829, 16.757], [4.921, 1.349, 13.212], [4.728, 2.348, 15.054], [4.564, 8.491, 15.789], [7.415, 5.043, 18.21], [0.689, 4.157, 14.386], [6.398, 7.391, 17.943]]}, "structure_after_r2SCAN": {"cell_angstrom": [10.5, 10.5, 29.0], "elements": "O Si O O O O Si O O O Si O O O Si O O Si O Si O Si O O O Si O Si Si O Si Si O O O O Si O O O O O Si O O O O O Si Si Si Si O O O O O O O O Si O O Si Si Si O O Si O Si O Hf O O O Hf Hf Hf O O O Hf Hf O O O Hf Hf O O Hf O O O O Hf O O Hf Hf Hf O O O O O O Hf O Hf O O O O O Hf O Hf Hf O Hf O Hf O O O O O O Hf O Hf O O O O O Hf Hf O O O O O Ga O O O O Zr Zr O Ga O Zr O Zr Zr O O O Zr O O O O", "tags": "10101111011001011011101010001011110111000010000100101010010000010110110022222221112212211212111112211222112221112121212121212121221122121211121111111111111111111111111", "positions_angstrom": [[9.856, 9.601, 15.231], [9.276, 6.598, 8.741], [2.315, 10.074, 11.167], [2.996, 5.014, 5.024], [8.286, 3.453, 10.163], [8.545, 9.899, 13.024], [3.023, 6.53, 13.043], [10.355, 9.712, 11.052], [1.563, 6.036, 6.755], [9.058, 6.033, 10.214], [0.95, 0.362, 11.473], [9.256, 2.443, 7.308], [2.486, 1.594, 8.748], [6.769, 2.366, 19.431], [8.118, 1.306, 7.197], [8.452, 0.736, 10.788], [6.438, 7.949, 12.969], [5.619, 5.34, 8.295], [4.448, 3.551, 11.941], [3.739, 10.217, 10.429], [0.761, 0.721, 13.03], [3.418, 9.474, 7.278], [1.799, -0.505, 17.36], [8.483, 7.932, 8.222], [7.097, 5.725, 11.566], [4.455, 5.193, 5.727], [5.246, 6.572, 5.364], [1.819, 4.564, 6.091], [4.964, 2.023, 11.709], [4.248, 5.209, 7.385], [3.153, 9.364, 16.426], [1.63, 2.713, 9.566], [0.86, 1.797, 10.659], [9.329, 4.519, 12.372], [0.328, 7.123, 8.687], [8.81, 7.094, 13.015], [8.782, 9.785, 11.401], [2.633, 3.867, 10.117], [0.644, 3.569, 8.596], [4.739, 2.2, 7.441], [10.146, 8.079, 6.313], [4.772, 8.794, 6.702], [1.626, 3.352, 15.457], [6.522, 4.073, 7.776], [7.016, 1.912, 6.163], [3.622, 9.763, 8.881], [6.17, 6.789, 7.823], [6.413, 2.149, 11.089], [5.922, 2.996, 6.685], [5.887, 7.631, 6.449], [7.639, 1.932, 10.1], [8.675, 8.676, 6.797], [1.983, 8.018, 16.103], [8.685, 10.321, 6.846], [4.204, 9.931, 17.785], [0.257, 4.085, 5.988], [2.465, 3.141, 6.612], [1.583, 8.0, 19.427], [2.119, 8.528, 7.131], [7.323, 1.287, 8.612], [10.026, 3.853, 7.442], [3.101, 0.407, 6.545], [5.366, 3.873, 5.425], [7.548, 7.256, 11.983], [0.922, 7.451, 7.194], [8.429, 4.805, 11.089], [3.336, 5.931, 11.581], [9.201, 5.213, 7.842], [3.876, 4.607, 10.823], [5.065, 5.088, 9.797], [3.167, 1.871, 7.293], [7.318, 8.254, 5.959], [9.549, 1.306, 22.254], [8.194, 8.31, 23.714], [2.944, 4.806, 23.724], [8.194, 4.806, 23.716], [9.562, 4.805, 22.247], [6.893, 3.054, 23.353], [9.562, 8.307, 22.246], [9.35, 4.916, 20.091], [3.649, 6.191, 17.927], [9.37, 8.267, 20.152], [1.647, 6.556, 23.354], [6.899, 6.557, 23.346], [1.613, 5.236, 19.773], [8.136, -0.43, 21.764], [5.744, 1.308, 23.782], [0.368, 1.302, 17.938], [-0.006, 6.552, 19.684], [2.886, 3.049, 21.773], [9.828, -0.536, 18.083], [1.639, -0.442, 23.361], [3.109, 2.915, 14.914], [4.844, 4.893, 16.304], [9.947, 6.777, 17.834], [1.577, 6.235, 13.686], [6.082, 8.654, 17.098], [0.492, 1.306, 23.784], [5.415, 3.054, 21.969], [5.42, 1.341, 18.567], [2.347, 3.245, 19.623], [4.31, 4.807, 22.252], [0.166, 3.054, 21.971], [5.754, 4.812, 23.774], [5.94, 1.736, 16.6], [0.45, 3.116, 18.879], [2.898, 6.558, 21.77], [5.414, -0.44, 21.97], [4.298, 1.308, 22.261], [1.802, 1.185, 19.455], [2.855, -0.573, 19.493], [4.325, 4.956, 20.094], [5.755, 8.305, 23.776], [8.939, 2.141, 17.575], [5.425, 6.558, 21.958], [8.716, 1.707, 14.733], [6.892, -0.441, 23.353], [9.333, 1.247, 20.06], [4.309, 8.308, 22.254], [10.556, 8.52, 16.727], [2.935, 1.309, 23.742], [3.122, 6.667, 19.736], [8.136, 3.047, 21.765], [8.645, 3.127, 19.365], [0.502, 4.81, 23.778], [3.677, -0.119, 15.197], [2.943, 8.309, 23.726], [4.233, 0.898, 20.107], [0.166, -0.439, 21.97], [2.885, -0.43, 21.775], [5.321, 4.879, 18.216], [6.728, -0.448, 18.574], [1.641, 3.054, 23.36], [8.186, 1.308, 23.733], [9.703, 7.012, 15.374], [0.176, 6.557, 21.961], [4.03, 3.02, 18.394], [8.149, 6.559, 21.76], [8.486, -0.524, 19.576], [3.134, 6.206, 15.992], [4.116, 8.383, 20.133], [0.502, 8.304, 23.777], [6.183, 3.369, 14.55], [3.402, 8.089, 13.228], [1.846, 4.741, 16.305], [9.794, 0.493, 14.011], [4.85, 9.497, 11.364], [8.8, 4.578, 15.55], [4.081, 5.809, 14.123], [1.109, 2.084, 16.319], [10.132, 5.413, 13.987], [4.92, 9.303, 13.378], [7.948, 8.463, 10.929], [5.756, 5.15, 14.693], [6.948, 6.479, 15.16], [8.181, 6.127, 16.819], [6.36, 9.403, 15.118], [7.83, 2.823, 15.949], [8.117, 8.364, 14.561], [4.077, 1.308, 10.597], [8.063, 8.285, 16.727], [4.983, 1.122, 13.102], [4.686, 1.856, 15.001], [4.319, 8.08, 16.172], [7.38, 4.38, 17.846], [0.604, 3.702, 14.28], [6.326, 6.764, 17.903]]}, "run_times": ["melt and quench of 2 cells with the learned potential PET-MAD, 64 runs (167 atoms): 3,161 to 8,061 s each on 4 vCPUs (AMD EPYC).", "r²SCAN relaxation, 128 runs (167 atoms): 102 to 1,540 s each on 16 vCPUs (AMD EPYC, Intel Xeon).", "HSE06 single point, 4 runs (167 atoms): 429 to 644 s each on 16 vCPUs (AMD EPYC)."]}